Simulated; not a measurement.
{"formula": "SrAg2InGe", "space_group": "Imm2", "property": "Bader charges", "method": {"name": "r²SCAN, with Bader's analysis of the density", "program": "our DFT code", "known_error": "In our tests on over 100 crystals, our DFT code's and VASP's mean charges of an element differed by 0.01 e in the median, and by about 0.3 e at most, in perchlorates, where our DFT code's match a calculation with all the electrons."}, "notes": ["Sites are numbered by element in the order of the structure's list, and are given only where an element's atoms differ by 0.05 e or more.", "A Bader charge is not an oxidation state: in a salt it's usually smaller, and in an alloy it also counts how the atoms share the space.", "Our own script averages the atoms' charges, and gives any maximum of the density on a bond between two like atoms of a non-metal or metalloid to those atoms.", "Electrons between the atoms, as in an electride, count as an atom's unless the density has a maximum there."], "structure": {"cell": {"a": 4.342, "b": 4.557, "c": 11.819}, "sites": [["Sr", "2a", 0, 0, 0], ["Ag", "2a", 0, 0, 0.3858], ["Ag", "2b", 0, 0.5, 0.7259], ["In", "2b", 0, 0.5, 0.2476], ["Ge", "2a", 0, 0, 0.6033]], "relaxed_in": "r²SCAN", "starting_structure": "a calculated one from the Alexandria database"}, "values": {"mean_charges_e": {"Sr": 1.42, "Ag": -0.43, "In": 0.18, "Ge": -0.74}, "charges_of_unlike_sites_e": {"Ag1": -0.57, "Ag2": -0.3}, "mean_basin_volumes_Å3": {"Sr": 20.0, "Ag": 24.1, "In": 23.7, "Ge": 25.1}}, "ground_state": {"method": "r²SCAN", "program": "our DFT code", "energy_above_hull_meV_per_atom": 21, "magnetic_order": "none"}, "run_times": {"this_property": ["Our DFT code, r²SCAN single point with Bader charges (5 atoms, 864 k-points): 34 s on 4 vCPUs (AMD EPYC)."]}}